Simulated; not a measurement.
{"formula": "Fr2NiO2", "space_group": "I4/mmm", "property": "effective masses", "method": {"name": "r²SCAN+U+rVV10 without spin–orbit coupling or phonons, as the bare bands' conductivity masses, averaged over each edge's carriers at 300 K", "program": "The DFT code and BoltzTraP2 26.3.1"}, "notes": ["A carrier's mass is the harmonic mean over directions.", "The distance to the next band is the least at one k-point, among the states within 0.1 eV of the edge.", "The masses are averaged over magnetic domains.", "Spin–orbit coupling on its heavy atoms can change the masses markedly.", "The moments are held in their order, which a real crystal may have lost at 300 K. Another order, even of nearly the same energy, can halve or double a heavy mass.", "Values are capped at 50 mₑ. A heavier mass is only rough, and the interpolation's noise can make it far too light.", "These masses can depend strongly on the U, and with the same U two codes differed by a quarter in one of our tests. Real carriers in such a crystal may hop as small polarons, which are left out.", "The remaining notes are on the crystal's structure and ground state.", "Nearly all the compounds of Fr from which the hull is built are copies of like elements' compounds, so a missing competing phase is likelier than usual.", "In our tests on oxides, the gap in r²SCAN with a U missed measured ones by 0.5 eV on average, and was about as often too wide as too narrow.", "r²SCAN+U+rVV10 can choose the wrong magnetic order, or give one to a crystal that really has none."], "caution": "Some of these results are doubtful; see the notes after them.", "structure": {"cell": {"a": 4.432, "c": 13.763}, "sites": [["Fr", "4e", 0, 0, 0.3482], ["Ni", "2a", 0, 0, 0], ["O", "4e", 0, 0, 0.123]], "relaxed_in": "r²SCAN+U+rVV10 (U = 2.4 eV on Ni)", "starting_structure": "a guess, made by putting other elements into another crystal's structure, with its cell estimated from like compounds, by learned potentials and a fit to DFT's volumes"}, "values": {"electron_mass_mₑ": 22, "electron_masses_by_direction_mₑ": {"in the ab plane": 17, "along c": "over 50"}, "electron_density_of_states_mass_mₑ": 12, "effective_density_of_conduction_states_at_300_K_per_cm3": 1e+21, "distance_to_the_next_conduction_band_of_its_spin_eV": 0.0, "hole_mass_mₑ": 14, "hole_masses_by_direction_mₑ": {"in the ab plane": 16, "along c": 12}, "hole_density_of_states_mass_mₑ": 16, "effective_density_of_valence_states_at_300_K_per_cm3": 1.6e+21, "distance_to_the_next_valence_band_of_its_spin_eV": 0.0}, "ground_state": {"method": "r²SCAN+U+rVV10", "program": "dft", "energy_above_hull_meV_per_atom": 0, "magnetic_order": "antiferromagnetic"}, "notes_on_the_results": {"notes": ["Electrons: 16.7 mₑ in the ab plane and 63 along c, with a harmonic mean of 22.2. Their density-of-states mass, with all bands and valleys, is 11.9 mₑ. At the edge's own wavevector, the next band of its spin lies 0.09 eV higher. Among the states within 0.1 eV of the edge, that vertical distance falls to zero.", "The magnetic cell is twice as large as the crystal's primitive cell. That folds the bands, so the next band can be the same one, brought from another wavevector."], "on_the_method": {"known_error": "We have no test on magnets or on bands as narrow as its electrons' and holes', whose masses depend strongly on the functional and the U, and whose real carriers often hop as small polarons."}}, "run_times": {"this_property": ["r²SCAN+U+rVV10 single point with band energies, 5 runs (10 atoms, 144 k-points, spin-polarised): from 29 s (bands at 14 k-points) to 2.1 min (bands at 320 k-points) on 16 vCPUs, summing to 5.5 min.", "BoltzTraP2, band interpolation and Boltzmann transport (10 atoms, 10 bands, 337 irreducible k-points): 9 s on 4 vCPUs (Intel Xeon).", "Together these used 89 vCPU-minutes."]}}